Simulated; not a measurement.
{"formula": "Ba2Pd3As5", "space_group": "Ibam", "property": "relaxed structure and formation energy", "method": {"name": "r²SCAN", "program": "dft", "known_error": "On compounds other than oxides and halides in our tests, it missed measured formation enthalpies by 0.06 eV per atom and volumes by 1.6% on average. Its competing phases and elements may have used any of our builds. Put on one zero, their energies agreed within 0.13 meV per atom in nine of ten, but about one magnetic run in fifty ended in another state."}, "notes": ["The hull is built from a list of measured and predicted phases of these elements, in the same method. Most of those were relaxed by a learned potential and then loosely by DFT, which in a few left the potential's cell as it was.", "In our tests the cohesive energies of 22 transition metals missed by 0.4 eV per atom on average, and a compound carries its elements' errors in proportion.", "The states at the Fermi level are averaged over about 0.1 eV.", "A label such as Pd1 counts that element's sites, in the structure's order.", "The formation energy is relative to bcc Ba, fcc Pd (ferromagnetic in r²SCAN, unlike the real metal; the moments lower that metal by about 10 meV per Pd atom) and black As (not its usual form).", "Our list of phases has no other structure of this formula, so none was compared."], "structure": {"cell": {"a": 10.437, "b": 12.454, "c": 6.689}, "sites": [["Ba", "8j", 0.2362, 0.3738, 0], ["Pd", "4a", 0, 0, 0.25], ["Pd", "8j", 0.0995, 0.6372, 0], ["As", "4b", 0.5, 0, 0.25], ["As", "8g", 0, 0.2251, 0.25], ["As", "8j", 0.1445, 0.111, 0]], "relaxed_in": "r²SCAN", "before_relaxation": {"source": "a calculated one from the Alexandria database", "space_group": "Ibam", "cell": {"a": 10.507, "b": 12.626, "c": 6.694}, "sites": [["Ba", "8j", 0.2383, 0.3738, 0], ["Pd", "4a", 0, 0, 0.25], ["Pd", "8j", 0.1044, 0.6346, 0], ["As", "4b", 0.5, 0, 0.25], ["As", "8g", 0, 0.23, 0.25], ["As", "8j", 0.1433, 0.1111, 0]]}}, "values": {"formation_energy_eV_per_atom": -0.737, "energy_above_hull_meV_per_atom": 89, "cohesive_energy_eV_per_atom": 3.81, "band_gap_eV": 0.0, "states_at_fermi_level_per_eV_per_atom": 0.46, "unenhanced_sommerfeld_coefficient_mJ_per_K2_per_mol_of_atoms": 1.08, "density_g_per_cm3": 7.4, "volume_Å3_per_atom": 21.73, "magnetic_order": "none", "dimensions_of_bonding": 3, "is_polar": false, "nearest_neighbours_Å": {"Pd–As": 2.61, "Ba–As": 3.21}, "neighbours": {"Ba": "10 As at 3.21 to 3.57 Å and 7 Pd at 3.41 to 3.64 Å [1 more As at 4.27 Å]", "Pd1": "6 As (4 at 2.64 and 2 at 2.80 Å)", "Pd2": "5 As (4 at 2.61 and 1 at 2.69 Å) [PdAs₅ square pyramid]", "As1": "4 Pd at 2.61 Å and 4 Ba at 3.37 Å", "As2": "3 Pd (2 at 2.61 and 1 at 2.80 Å), 2 As at 2.66 Å and 4 Ba (2 at 3.45 and 2 at 3.51 Å)", "As3": "3 Pd (2 at 2.64 and 1 at 2.69 Å), 2 As at 2.66 Å and 4 Ba (1 at 3.21, 1 at 3.41 and 2 at 3.57 Å)"}, "shortest_distances_of_other_pairs_Å": {"Pd–Pd": 3.34}, "lowest_mixture_of_other_formulas": [{"formula": "BaPdAs2", "space_group": "Cmcm", "share_of_atoms": 0.6, "formation_energy_eV_per_atom": -0.924, "structure_is_from": "the Materials Project"}, {"formula": "BaPd4As6", "space_group": "C2/c", "share_of_atoms": 0.275, "formation_energy_eV_per_atom": -0.605, "structure_is_by_analogy": true}, {"formula": "BaPd2As2", "space_group": "I4/mmm", "share_of_atoms": 0.125, "formation_energy_eV_per_atom": -0.852, "structure_is_from": "the Materials Project"}], "energy_above_that_mixture_meV_per_atom": 89}, "notes_on_the_results": {"notes": ["DFT reaches this structure both by itself and after a learned potential has taken the relaxation's first steps. No distortion of lower symmetry was looked for, except any that an order of spins or orbitals brings, so the crystal may be unstable against one.", "Through its 10 As, Ba shares faces with 4 Ba and 7 Pd, edges with 5 Ba and 2 Pd, and corners with 6 Ba and 6 Pd. Through its 6 As, Pd1 shares faces with 4 Ba, edges with 4 Ba and 2 Pd, and corners with 4 Ba and 8 Pd (Pd–As–Pd 129 to 131°). Through its 5 As, Pd2 shares faces with 5 Ba, edges with 3 Pd, and corners with 4 Ba and 6 Pd (Pd–As–Pd 129 to 133°).", "No lower state came from starting with parallel or opposed spins."]}, "run_times": {"relaxation_and_ground_state": ["The learned potential PET-MAD, first guess at the structure, which DFT may not use (20 atoms): 14 s on 4 vCPUs (AMD EPYC).", "r²SCAN single point, 3 runs (20 atoms): from 27 s (96 k-points, light settings) to 31 s (24 k-points, spin-polarised) on 4 vCPUs (Intel Xeon), summing to 89 s.", "r²SCAN single point, 10 runs: from 11 s (20 atoms, 96 k-points, spin-polarised, light settings) to 49 s (40 atoms, 64 k-points, spin-polarised, light settings) on 16 vCPUs (Intel Xeon), summing to 5.4 min.", "r²SCAN relaxation, 3 runs (20 atoms): from 10 s (45 k-points, 4 steps) to 31 s (96 k-points, 8 steps) on 16 vCPUs (Intel Xeon), summing to 58 s.", "r²SCAN single point with band energies (20 atoms, 96 k-points, bands at 117 k-points): 44 s on 16 vCPUs (Intel Xeon).", "Together these used 2.0 vCPU-hours."]}}